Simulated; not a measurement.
{"material": "amorphous Hf₈₈Te₁₂ oxide", "nominal_atomic_percent": {"Hf": 29.33, "O": 66.67, "Te": 4.0}, "how_its_cells_were_made": "The learned potential PET-MAD-S 1.6 cooled 6 melts of about 99 atoms (starting temperature 4100 to 4500 K) at 89 to 99 K/ps, with its pressure corrected to DFT's, to 45% of their starting temperature, and then to 300 K in a few ps. VASP, in r²SCAN+rVV10 without spin, then relaxed each glass's atoms and volume at 0 K. Springs kept the hot anions from pairing. So fast a quench leaves more disorder than a real glass has, and the composition may really crystallise or unmix.", "cell": "Number 1 of 6. One cell's values scatter about the glass's.", "atoms_in_the_cell": {"Hf": 29, "O": 66, "Te": 4}, "structure": {"method": "A learned potential's quench, last relaxed in r²SCAN+rVV10 by our DFT code.", "cubic_cell_side_angstrom": 10.839, "positions_angstrom": {"Hf": [[6.84, 7.17, 3.8], [2.02, 6.13, 1.18], [7.56, 6.33, 9.17], [5.95, 2.06, 6.19], [1.79, 8.57, 6.43], [7.8, 10.52, 4.65], [4.05, 9.07, 2.96], [7.87, 9.61, 8.52], [4.26, 6.29, 9.64], [9.69, 6.76, 2.6], [6.25, 8.3, 0.81], [10.36, 10.77, 10.35], [3.24, 3.17, 0.93], [3.09, 1.28, 4.56], [10.73, 0.71, 5.63], [5.86, 1.42, 1.96], [8.23, 2.12, 9.84], [2.58, 4.6, 6.6], [9.47, 7.91, 5.89], [4.65, 4.08, 3.84], [5.64, 5.64, 6.7], [0.14, 7.61, 9.51], [4.96, 1.13, 9.61], [1.0, 3.66, 3.27], [2.22, 6.52, 4.27], [2.95, 9.18, 9.81], [6.91, 4.64, 1.38], [9.1, 1.59, 2.14], [9.96, 4.62, 10.76]], "O": [[9.48, 9.97, 6.1], [3.19, 0.17, 9.28], [2.1, 6.55, 6.38], [1.09, 9.34, 10.44], [0.48, 7.95, 4.79], [3.07, 10.76, 3.13], [10.05, 2.98, 3.17], [7.38, 8.24, 10.0], [5.3, 7.52, 2.51], [6.42, 2.02, 10.69], [8.27, 7.81, 7.52], [8.62, 0.49, 0.41], [8.26, 8.6, 4.36], [9.67, 2.68, 0.39], [3.52, 5.08, 0.21], [0.1, 6.47, 0.51], [8.97, 5.14, 1.64], [10.28, 2.11, 6.84], [9.65, 3.52, 8.88], [9.61, 6.14, 9.3], [1.14, 1.83, 4.48], [4.05, 5.11, 7.95], [3.27, 8.4, 4.82], [1.46, 3.76, 8.02], [5.1, 3.59, 1.75], [4.03, 5.56, 5.18], [4.51, 0.35, 5.89], [7.72, 1.52, 5.39], [7.78, 7.44, 1.94], [2.87, 2.75, 2.94], [7.55, 2.53, 7.75], [7.47, 2.79, 2.02], [6.12, 10.44, 9.17], [5.16, 1.95, 3.87], [6.05, 6.1, 0.01], [2.49, 7.85, 2.29], [7.46, 0.41, 2.82], [5.03, 2.11, 7.95], [7.45, 5.15, 7.54], [1.37, 4.66, 4.96], [5.45, 10.0, 1.61], [4.16, 1.36, 0.81], [1.6, 10.6, 6.0], [5.73, 6.9, 8.35], [0.2, 0.42, 1.5], [6.08, 7.27, 5.66], [2.23, 7.02, 9.96], [4.46, 8.16, 10.62], [10.21, 8.7, 2.02], [0.18, 8.01, 7.5], [8.96, 0.49, 8.81], [6.0, 3.93, 5.59], [3.03, 8.61, 7.97], [3.55, 3.02, 5.63], [5.75, 9.48, 4.33], [3.12, 2.7, 9.77], [7.86, 4.44, 10.33], [0.69, 1.36, 9.56], [6.37, 5.23, 3.29], [9.85, 0.15, 3.76], [6.88, 10.08, 6.59], [3.12, 5.27, 2.84], [9.64, 9.06, 9.61], [1.25, 4.05, 1.11], [0.68, 5.89, 2.91], [8.91, 6.35, 4.41]], "Te": [[2.03, 1.95, 8.42], [0.47, 9.93, 2.83], [9.0, 3.57, 7.1], [5.16, 9.34, 6.18]]}}, "density": {"method": "The volume that VASP's r²SCAN+rVV10 gave after the learned potential's quench.", "known_error": "It was 4% from the measured density (root mean square) in 45 oxide glasses and dense films.", "g_per_cm3": 8.79}, "thermal_conductivity": {"method": "Calculated by the harmonic theory of Allen and Feldman, in r²SCAN+rVV10 without spin, by our plane-wave PAW DFT code. That relaxed the cell's atoms again at its volume, to 0.003 eV/Å, and found its force constants by perturbation theory, at 500 eV and Γ. They were interpolated to 4×4×4 wavevectors, with the long-ranged forces of the Born charges. A mode's diffusivity sums its couplings to the others by the heat flux, and we gave that sum's delta function a Gaussian's standard deviation of 1.1 meV, which is four spacings of the lower half of the modes. The modes have Bose–Einstein statistics, and the structure is frozen at every temperature. Anharmonicity, the long free paths of sound waves, any electrons' heat and a film's interfaces are left out.", "known_error": "It usually reads low, and it failed its check on films. For about 55 bulk oxide glasses at room temperature, it gave a median 0.8 of the measured value, and 0.65 to 1.1 for eight in ten. About a quarter of those were measured as diffusivities, which we multiplied by our own heat capacities. For 19 oxide and nitride films the median was 0.8 too, but that range was 0.5 to 1.6, and it predicted the changes between one laboratory's films no better than assuming none. In–Zn and In–Ga–Zn oxides read 0.45 to 0.75, and no oxide of Hf or Zr could be checked. Other temperatures are nearly unchecked, and the cold values can be much lower still, as Si₃N₄'s was at 100 K.", "at_300_k_w_per_m_k": 0.766, "along_x_y_and_z_at_300_k_w_per_m_k": [0.772, 0.789, 0.738], "by_temperature_w_per_m_k": {"100 K": 0.373, "150 K": 0.516, "200 K": 0.627, "250 K": 0.708, "300 K": 0.766, "400 K": 0.84, "500 K": 0.882, "600 K": 0.906}}, "dielectric_response": {"method": "Perturbation theory in r²SCAN+rVV10 by our DFT code, on a shifted 2×2×2 mesh, with the ions' part from the harmonic modes at Γ. One soft mode can dominate that part in a cell.", "known_error": "These weren't themselves checked against measurements. In 356 oxide cells both constants were a median 2% above those of a method in VASP, whose static constant erred by about 25% against measured oxides. That one was 1.6 to 1.8 times too high for five of nine films with much La or Zr, and only 0.4 to 0.6 of the four highest measured constants, those of Nb₂O₅, SrTa₂O₆, LaLuO₃ and a bismuth borate.", "electronic_dielectric_constant": 4.38, "static_dielectric_constant": 20.7, "mean_born_charges_e": {"Hf": 4.99, "O": -2.45, "Te": 4.34}}, "run_times": ["r²SCAN+rVV10 relaxation, perturbation theory with a field and Allen–Feldman sums in our DFT code (99 atoms): 810 s on 16 vCPUs (AMD EPYC)."]}